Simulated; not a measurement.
{"formula": "LuGaO3", "space_group": "P6_3/mmc", "property": "electric field gradients and quadrupole couplings", "method": {"name": "r²SCAN", "program": "dft", "known_error": "In our tests on 74 crystals, 83 quadrupole couplings of various elements lay typically 10% from the measured ones, and within 25% four times in five, though small ones can be far off."}, "notes": ["The gradients are for atoms at rest. Vzz is the tensor's principal value of largest size. A coupling is the size of eQVzz/h, for the isotope's tabulated quadrupole moment Q (Stone, IAEA, INDC(NDS)-0833, 2021). A site's number counts its element's sites in the structure's order.", "Spin–orbit coupling is left out, which can move the gradients at and beside Lu. In our tests it moved some heavy elements' by next to nothing, and Bi's in Bi₂Se₃ by over half.", "The remaining notes are on the crystal's structure and ground state.", "Another structure of this formula, one from the Materials Project in space group P6_3cm, lies 23 meV per atom below the crystal.", "The gap in r²SCAN is typically 20 to 30% too narrow, by our tests."], "values": {"sites": {"Lu": {"Vzz_1e21_V_per_m2": 23.6, "asymmetry": 0.0, "isotope": "175Lu", "quadrupole_coupling_size_MHz": 1992, "highest_NQR_line_MHz": 427}, "Ga": {"Vzz_1e21_V_per_m2": -9.15, "asymmetry": 0.0, "Vzz_axis": "along c (towards a neighbouring O)", "isotope": "69Ga", "quadrupole_coupling_size_MHz": 37.8, "highest_NQR_line_MHz": 18.9}, "O1": {"Vzz_1e21_V_per_m2": -9.63, "asymmetry": 0.0, "isotope": "17O", "quadrupole_coupling_size_MHz": 5.96, "highest_NQR_line_MHz": 1.79}, "O2": {"Vzz_1e21_V_per_m2": 4.21, "asymmetry": 0.0, "isotope": "17O", "quadrupole_coupling_size_MHz": 2.61, "highest_NQR_line_MHz": 0.782}}}, "structure": {"cell": {"a": 3.432, "c": 11.675}, "sites": [["Lu", "2a", 0, 0, 0], ["Ga", "2c", "1/3", "2/3", 0.25], ["O", "2b", 0, 0, 0.25], ["O", "4f", "1/3", "2/3", 0.087]], "relaxed_in": "r²SCAN", "starting_structure": "a calculated one from the Alexandria database"}, "ground_state": {"method": "r²SCAN", "program": "dft", "energy_above_hull_meV_per_atom": 36, "magnetic_order": "none"}, "notes_on_the_results": {"notes": ["By Löwdin's projections, Ga's p orbital along the axis of Vzz holds 0.46 electrons, and the two across it 0.41 each on average. These counts move charge from anions to cations, so they compare only between sites with like neighbours, and to about 0.03 electron. In our tests an imbalance of under 0.2 electron followed the gradient poorly."]}, "run_times": {"this_property": ["r²SCAN single point with electric field gradients (10 atoms, 484 k-points): 9 s on 4 vCPUs (AMD EPYC).", "r²SCAN single point (10 atoms, 484 k-points): 15 s on 4 vCPUs (AMD EPYC).", "Together these used 96 vCPU-seconds."]}}